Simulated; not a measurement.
{"formula": "Rb2SrCl4", "space_group": "Pbam", "property": "relaxed structure and formation energy", "method": {"name": "r²SCAN+rVV10", "program": "dft"}, "notes": ["A learned potential took the relaxation's first steps, and DFT finished it. No distortion of lower symmetry was looked for, except any that an order of spins or orbitals brings, so the crystal may be unstable against one.", "The hull is built from a list of measured and predicted phases of these elements, in the same method. Most of those were relaxed by a learned potential and then loosely by DFT, which in a few left the potential's cell as it was.", "A label such as Cl1 counts that element's sites, in the structure's order.", "The formation energy is relative to bcc Rb, fcc Sr (ferromagnetic in r²SCAN+rVV10, unlike the real metal; the moments lower that metal by about 8 meV per Sr atom) and Cl₂ molecules.", "The gap of a halide in r²SCAN+rVV10 is typically 25 to 35% too narrow, by our tests."], "values": {"formation_energy_eV_per_atom": -2.557, "energy_above_hull_meV_per_atom": 19, "cohesive_energy_eV_per_atom": 3.82, "band_gap_eV": 5.53, "gap_is_direct": true, "least_direct_gap_eV": 5.53, "density_g_per_cm3": 2.85, "volume_Å3_per_atom": 33.36, "magnetic_order": "none", "dimensions_of_bonding": 3, "is_polar": false, "nearest_neighbours_Å": {"Sr–Cl": 2.84, "Rb–Cl": 3.22}, "neighbours": {"Rb": "7 Cl at 3.22 to 3.63 Å", "Sr": "6 Cl (2 at 2.84 and 4 at 2.94 Å) [SrCl₆ octahedron, angles 79 to 101°]", "Cl1": "2 Sr at 2.94 Å (101° apart) and 3 Rb (1 at 3.32, 1 at 3.40 and 1 at 3.63 Å)", "Cl2": "1 Sr at 2.84 Å and 4 Rb at 3.22 Å"}, "lowest_mixture_of_other_formulas": [{"formula": "RbSr2Cl5", "space_group": "P2_1/c", "share_of_atoms": 0.571, "formation_energy_eV_per_atom": -2.795, "structure_is_from": "the Materials Project"}, {"formula": "RbCl", "space_group": "Pm-3m", "share_of_atoms": 0.429, "formation_energy_eV_per_atom": -2.282, "structure_is_from": "the Materials Project"}], "energy_above_that_mixture_meV_per_atom": 19}, "structure": {"cell": {"a": 8.042, "b": 12.842, "c": 4.523}, "sites": [["Rb", "4g", 0.0758, 0.3193, 0], ["Sr", "2b", 0, 0, 0.5], ["Cl", "4g", 0.2191, 0.051, 0], ["Cl", "4h", 0.1411, 0.7973, 0.5]], "relaxed_in": "r²SCAN+rVV10", "before_relaxation": {"source": "a calculated one from the Alexandria database", "space_group": "Pbam", "cell": {"a": 8.134, "b": 13.572, "c": 4.557}, "sites": [["Rb", "4g", 0.074, 0.3192, 0], ["Sr", "2b", 0, 0, 0.5], ["Cl", "4g", 0.222, 0.0458, 0], ["Cl", "4h", 0.1351, 0.8043, 0.5]]}}, "notes_on_the_results": {"notes": ["Through its 6 Cl, Sr shares edges with 2 Sr. That count leaves out Rb.", "The RbCl in the mixture lies 5 meV per atom below its usual form, which is in space group Fm-3m (COD 9009736).", "Learned potentials relaxed some other structures of this formula and put them higher, and DFT didn't calculate them. The nearest is in space group I4/mmm, and is estimated to lie about 60 meV per atom higher.", "The relaxed crystal is itself among the listed phases, one from Alexandria.", "No moments survive from a start with parallel spins.", "The band gap is direct, at Γ."], "on_the_method": {"known_error": "On compounds with a large volume per atom in our tests, it missed measured formation enthalpies by 0.06 eV per atom and volumes by 1.7% on average. Its competing phases and elements may have used any of our builds. Put on one zero, their energies agreed within 0.13 meV per atom in nine of ten, but about one magnetic run in fifty ended in another state."}}, "run_times": {"relaxation_and_ground_state": ["The learned potential PET-MAD, first guess at the structure, which DFT may not use (14 atoms): 14 s on 4 vCPUs (AMD EPYC).", "r²SCAN+rVV10 single point (14 atoms, 24 k-points, spin-polarised): 17 s on 4 vCPUs (Intel Xeon).", "r²SCAN+rVV10 single point (14 atoms, 96 k-points): 7 s on 16 vCPUs (AMD EPYC).", "r²SCAN+rVV10 relaxation (14 atoms, 24 k-points, 5 steps): 8 s on 16 vCPUs (Intel Xeon).", "r²SCAN+rVV10 single point with band energies (14 atoms, 24 k-points, bands at 44 k-points): 8 s on 16 vCPUs (AMD EPYC).", "r²SCAN+rVV10 single point with band energies (14 atoms, 24 k-points, bands at 4 k-points): 11 s on 4 vCPUs (Intel Xeon).", "Together these used 8.9 vCPU-minutes."]}}